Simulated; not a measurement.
{"formula": "CaSn(PO4)2", "space_group": "C2/c", "property": "electric field gradients and quadrupole couplings", "method": {"name": "r²SCAN", "program": "dft", "known_error": "In our tests on 74 crystals, 83 quadrupole couplings of various elements lay typically 10% from the measured ones, and within 25% four times in five, though small ones can be far off."}, "notes": ["The gradients are for atoms at rest. Vzz is the tensor's principal value of largest size. A coupling is the size of eQVzz/h, for the isotope's tabulated quadrupole moment Q (Stone, IAEA, INDC(NDS)-0833, 2021). A site's number counts its element's sites in the structure's order.", "Spin–orbit coupling is left out, which can move the gradients at and beside Sn. In our tests it moved some heavy elements' by next to nothing, and Bi's in Bi₂Se₃ by over half.", "The remaining notes are on the crystal's structure and ground state.", "The gap in r²SCAN is typically 20 to 30% too narrow, by our tests."], "structure": {"cell": {"a": 16.221, "b": 5.248, "c": 7.98, "beta": 117.56}, "sites": [["Ca", "4e", 0, 0.6743, 0.25], ["Sn", "4c", 0.25, 0.25, 0], ["P", "8f", 0.1362, 0.2365, 0.2499], ["O", "8f", 0.0437, 0.275, 0.0801], ["O", "8f", 0.1358, 0.0199, 0.8494], ["O", "8f", 0.1515, 0.4622, 0.3896], ["O", "8f", 0.2223, 0.2283, 0.2181]], "relaxed_in": "r²SCAN", "starting_structure": "a guess, made by putting other elements into another crystal's structure, and relaxing or resizing it with learned potentials"}, "values": {"sites": {"Ca": {"Vzz_1e21_V_per_m2": -3.14, "asymmetry": 0.69, "isotope": "43Ca", "quadrupole_coupling_size_MHz": 3.1, "highest_NQR_line_MHz": 0.631}, "Sn": {"Vzz_1e21_V_per_m2": -7.17, "asymmetry": 0.57}, "P": {"Vzz_1e21_V_per_m2": -3.3, "asymmetry": 0.15}, "O1": {"Vzz_1e21_V_per_m2": 7.71, "asymmetry": 0.4, "Vzz_axis": "towards a neighbouring P", "isotope": "17O", "quadrupole_coupling_size_MHz": 4.77, "highest_NQR_line_MHz": 1.39}, "O2": {"Vzz_1e21_V_per_m2": 9.82, "asymmetry": 0.69, "Vzz_axis": "at 18° to its shortest bond (to P)", "isotope": "17O", "quadrupole_coupling_size_MHz": 6.08, "highest_NQR_line_MHz": 1.69}, "O3": {"Vzz_1e21_V_per_m2": 10.6, "asymmetry": 0.45, "Vzz_axis": "at 18° to its shortest bond (to P)", "isotope": "17O", "quadrupole_coupling_size_MHz": 6.56, "highest_NQR_line_MHz": 1.9}, "O4": {"Vzz_1e21_V_per_m2": 11.8, "asymmetry": 0.47, "Vzz_axis": "at 16° to its shortest bond (to P)", "isotope": "17O", "quadrupole_coupling_size_MHz": 7.28, "highest_NQR_line_MHz": 2.1}}}, "ground_state": {"method": "r²SCAN", "program": "dft", "energy_above_hull_meV_per_atom": 1, "magnetic_order": "none"}, "notes_on_the_results": {"notes": ["By Löwdin's projections, O2's p orbital along the axis of Vzz holds 1.53 electrons, and the two across it 1.79 each on average; O3's p orbital along the axis of Vzz holds 1.52 electrons, and the two across it 1.79 each on average; O4's p orbital along the axis of Vzz holds 1.51 electrons, and the two across it 1.81 each on average. These counts move charge from anions to cations, so they compare only between sites with like neighbours, and to about 0.03 electron. In our tests such counts followed large changes of a gradient, but not always those of about 10%."]}, "run_times": {"this_property": ["r²SCAN single point with electric field gradients (24 atoms, 135 k-points): 14 s on 16 vCPUs (AMD EPYC).", "r²SCAN single point (24 atoms, 135 k-points): 13 s on 16 vCPUs (AMD EPYC).", "Together these used 7.2 vCPU-minutes."]}}